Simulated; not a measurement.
{"formula": "Mg2ZnMoN4", "space_group": "I-42m", "property": "Pockels effect", "method": {"name": "r²SCAN perturbation theory for χ⁽²⁾, the Raman tensors, the Born charges and the vibrations at Γ, in a clamped cell at 0 K and at low optical frequency", "program": "The DFT code, with our own scripts for combining those by Veithen, Gonze and Ghosez's formula", "known_error": "In our tests on ten bulk crystals with gaps over 1.5 eV in r²SCAN, a main entry was typically 16% from the measured one and 0.6 to 1.3 times it, but three or four times off against films of AlN and GaN, and other entries were rougher."}, "notes": ["r is in Voigt's notation, with x, y and z along a, b and c. Symmetry gives the entries that aren't listed, and all change sign in the inverted crystal.", "Each largest value is over all polarisations of the light and directions of the field. The field's sense, which isn't given, is the one that makes r positive, and its parts' signs follow that.", "A field E changes the refractive index n by −n³rE/2.", "The remaining notes are on the crystal's structure and ground state.", "The gap in r²SCAN is typically 20 to 30% too narrow, by our tests."], "structure": {"cell": {"a": 4.641, "c": 9.326}, "sites": [["Mg", "4d", 0, 0.5, 0.25], ["Zn", "2a", 0, 0, 0], ["Mo", "2b", 0, 0, 0.5], ["N", "8i", 0.2316, 0.2316, 0.3846]], "relaxed_in": "r²SCAN", "starting_structure": "a calculated one from the Alexandria database"}, "values": {"largest_r_pm_per_V": 2.01, "largest_n3r_pm_per_V": 26.1, "largest_n3r_over_the_permittivity_along_the_field_pm_per_V": 2.25, "of_the_largest_r": {"light_polarised": "at θ = 48° from z and φ = 45° from x", "field": "at θ = 70° from z and φ = 45° from x", "electrons_part_pm_per_V": 1.69, "ions_part_pm_per_V": 0.32, "clamped_permittivity_along_the_field": 12.4, "vibrations_that_give_most": [{"frequency_cm-1": 176, "part_pm_per_V": 0.4, "kinetic_energy": "67% on Zn, 17% on Mg and 11% on N"}, {"frequency_cm-1": 330, "part_pm_per_V": 0.1, "kinetic_energy": "73% on Mg and 24% on N"}, {"frequency_cm-1": 263, "part_pm_per_V": -0.1, "kinetic_energy": "43% on Mg, 38% on Mo and 16% on N"}]}, "of_the_largest_n3r_over_the_permittivity": {"light_polarised": "at θ = 60° from z and φ = 45° from x", "field": "at θ = 41° from z and φ = 45° from x", "refractive_index": 2.387, "r_pm_per_V": 1.78, "electrons_part_pm_per_V": 1.6, "ions_part_pm_per_V": 0.18, "clamped_permittivity_along_the_field": 10.7, "vibrations_that_give_most": [{"frequency_cm-1": 176, "part_pm_per_V": 0.25, "kinetic_energy": "67% on Zn, 17% on Mg and 11% on N"}, {"frequency_cm-1": 369, "part_pm_per_V": 0.17, "kinetic_energy": "55% on Mg, 25% on Mo and 18% on N"}]}, "r_pm_per_V": {"r41": 1.9, "r63": 1.24}, "electrons_parts_pm_per_V": {"r41": 1.55, "r63": 1.27}, "ions_parts_pm_per_V": {"r41": 0.35, "r63": -0.03}, "refractive_indices_for_light_polarised": {"across c": 2.451, "along c": 2.218}}, "ground_state": {"method": "r²SCAN", "program": "dft", "energy_above_hull_meV_per_atom": 34, "magnetic_order": "none"}, "notes_on_the_results": {"notes": ["The electrons' response keeps r²SCAN's own gap, which is about 2.0 eV on its k-mesh, though a mesh can miss the band edges. The cell is clamped, as above its acoustic resonances, so the part that a piezoelectric strain adds is left out.", "The product n³r is largest for about the same light and field as r."]}, "run_times": {"this_property": ["r²SCAN DFPT Raman tensors and χ⁽²⁾ with their ground state (8 atoms, 5×5×5 k-mesh, further k-points of its own for the field's response): 40 s on 16 vCPUs (Intel Xeon).", "r²SCAN DFPT Γ-point phonons, permittivity and Born charges with their ground state (8 atoms, 128 k-points, further k-points of its own for the field's response): 18 s on 16 vCPUs (Intel Xeon).", "Together these used 15 vCPU-minutes."]}}